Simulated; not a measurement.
{"formula": "W3Mo", "space_group": "P4/mmm", "property": "orbital make-up of the electronic states", "method": {"name": "r²SCAN, with Löwdin's projections of the states", "program": "our DFT code", "known_error": "In our tests on 61 crystals, our DFT code and VASP agreed within 0.05 eV on a centre and 1 point on a share nine times in ten, but another choice of orbitals often changes a share by 10 to 60% of itself, and typically moves a centre by 0.1 eV, or by 0.3 for an early metal's d and 0.7 for a metal's p."}, "notes": ["Our DFT code projects the states on free atoms' orbitals, made orthogonal by Löwdin's method, and our own script averages over energy, so counts and shares are approximate.", "A shell's centre is the mean energy of the middle 80% of its filled states, over all its element's atoms, and its marks are the means around their 10% and 90% points. Its count includes its share of the bonds, so a formally empty shell has one too.", "Energies are from the Fermi level, and states are counted down to −17 eV. A shell may have gaps between its marks, so its centre is a mean and needn't be a level. Weight in a distant band can pull a mark far out, and the centre too.", "Densities of states are of both spins, and are converged to about 5%, except beside narrow peaks and in dips. Those at the Fermi level are averaged over about 0.1 eV, so beside a steep edge they take in its tail.", "The rest of the states lies in shells that aren't named, such as most elements' outer s, or in no orbital, as between the atoms. Most metals' empty p shells aren't projected on, so their neighbours' counts and shares take in part of that weight.", "These states are calculated without spin–orbit coupling, which would split W 5d."], "structure": {"cell": {"a": 4.475, "c": 3.164}, "sites": [["W", "1a", 0, 0, 0], ["W", "2e", 0, 0.5, 0.5], ["Mo", "1c", 0.5, 0.5, 0]], "relaxed_in": "r²SCAN", "starting_structure": "a calculated one from the Alexandria database"}, "values": {"filled_shells": {"W 5d": {"electrons_per_atom": 4.9, "centre_eV": -3.17, "lower_mark_eV": -5.3, "upper_mark_eV": -1.3}, "Mo 4d": {"electrons_per_atom": 5.2, "centre_eV": -3.12, "lower_mark_eV": -5.3, "upper_mark_eV": -1.2}}, "states_at_the_fermi_level_per_eV_per_atom": 0.48, "mean_states_per_eV_per_atom_in_ranges_from_the_fermi_level": {"−1.5 to 0 eV": 0.48, "−0.3 to 0 eV": 0.43, "0 to 0.3 eV": 0.42, "0 to 1.5 eV": 0.7}, "shares_at_the_fermi_level_percent": {"W 5d": 59, "Mo 4d": 28, "the rest": 14}, "states_at_the_fermi_level_per_eV_per_atom_of_its_element": {"W 5d": 0.37, "Mo 4d": 0.53}}, "ground_state": {"method": "r²SCAN", "program": "our DFT code", "energy_above_hull_meV_per_atom": 3, "magnetic_order": "none"}, "notes_on_the_results": {"notes": ["Within 1.5 eV of the Fermi level the density of states, per eV and atom and averaged over about 0.1 eV, is highest (1.03) at the lower end of that range. Within 1.5 eV of the Fermi level it is lowest (0.33) at −0.65 eV."]}, "run_times": {"this_property": ["Our DFT code, r²SCAN single point with density of states (4 atoms, 704 k-points, 4,725-point k-mesh for the density of states): 19 s on 4 vCPUs (AMD EPYC)."]}}